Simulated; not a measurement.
{"step": "Si3H8* → SiH3SiH2SiH2* + H*", "covered_by": "PF3*, 5 in the cell, or 4.0 a nm²", "face": "tetragonal MoSi₂(112)", "about": "Part of a network of reactions for the thermal atomic layer deposition of MoSi2 on itself. The slab was cut from the crystal at rev-vdW-DF2's lattice (a = 3.215, c = 7.867 Å), and is 8.3 Å thick, with its lowest 57% of atoms held and Si outermost. In rev-vdW-DF2 it had the lowest surface energy of 19 endings of 9 low-index faces that aren't polar, each in its smallest cell, at chemical potentials midway between those of the film's equilibria with its two neighbouring solids. In rev-vdW-DF2's tests of this slab with Cl, CO and an adatom, a finer k-mesh than the energies' moved an energy of adsorption by up to 0.02 eV (1.8%), a wider cell (where the site was the same) by 0.03 eV (2.3%), and more held layers by 0.09 eV (7.4%), where the percentages are of those energies' mean size. Its outer atoms shift off their symmetric places, in patterns that lie within 0.02 eV a cell of one another. The film is taken to be this form of the crystal, though it may grow in another, or be amorphous.", "method": "Plane-wave PAW DFT in our DFT code. rev-vdW-DF2 made the structures and vibrations, from starts that learned potentials proposed, and r²SCAN+rVV10, optB88-vdW and RPBE are single points on those structures. optB88-vdW is close kin to rev-vdW-DF2, so their agreement shows little. RPBE has no dispersion, so it binds large fragments too weakly, to the slab and to each other. A star marks what is adsorbed. Energies are electronic, with no zero-point energy unless they say so. PET-MAD ran with D3 dispersion. The slab is Mo24Si60, with its lowest 48 atoms held, in a cell of 1.24 nm² by 30 Å, with a dipole correction. Its k-mesh is 2×2 shifted for structures and 3×3 for energies, which are extrapolated from a Gaussian smearing of 0.2 eV. Each energy had a search for lower electronic states. rev-vdW-DF2's also tested for a magnet, and the other methods have spin only where it found one. In a bond or a structure the slab's atoms are marked (s) and the layer's (l), and z is from the slab's highest atom under the layer alone. Atoms count as bonded within 1.22 times the sum of their covalent radii plus 0.1 Å, and hollows of different stacking aren't told apart. Wavenumbers are with the slab held still, so by the reduced mass the stretch of a bond to one of its atoms is too low, by up to about half where that atom is much the lighter. The layer is held still too, so the stretch of a heavy atom's bond to one of its light atoms can be several times too low. The layer's copies are spectators, and whatever the equation names is added to them. Every structure has that same count, which stay whole on the slab but are arranged anew, and its energy is taken against the layer alone, as its own search arranged it, which needn't be the lowest way. What is added can squeeze the spectators into the rest of a small cell, which can cost more than on a wide face at this coverage. Only a metal atom that is added, bare or in a complex, may bond to spectators, and not if one of its ligands is their like. Any other bond to one counts as another species, and so as another step. Whether such a layer would form, or last at a process's temperature, isn't tested here. Each reactant and product is at its lowest found, in a cell of its own with the whole layer. But Si3H8* was sought by landing the free molecule, so a lower form may lie behind a barrier. A path may pass through such a form, and the values still count from the given one.", "the_layer_alone_in_rev-vdW-DF2": {"copies_by_their_bonds": {"P to 1 Si": 3, "P to 1 Mo and 1 Si": 2}}, "search": "The learned potential PET-MAD began 18 scans and 40 guesses with the bonds half made, tried tops in 80 further arrangements of the spectators, and refined the lowest. DFT tried 4 of its lowest paths, and a lower one may exist. Moves between sites, of the spectators too, are taken to be faster than the step.", "known_errors": ["Against 15 barriers of small molecules on Ru, Rh, Ir and NiAl, derived from measurements (three are those of functionals that match molecular beams, one of them RPBE), the mean absolute error was 0.41 eV (46% of the mean size) in rev-vdW-DF2, 0.50 (55%) in r²SCAN+rVV10, 0.35 (39%) in optB88-vdW and 0.16 (18%) in RPBE. On average rev-vdW-DF2 put the 7 from the gas 0.56 eV (77%) too low, the 5 splittings on the surface 0.29 eV (31%) too low and the 3 recombinations 0.28 eV (22%) too high. In rev-vdW-DF2, 29 differences between them of over 0.2 eV (0.87 on average) were 58% off, and 86% had the right sign. So rev-vdW-DF2 missed our pass mark (0.2 eV and 25%, with differences under 50% off and 85% right in sign). RPBE met it. Trends between faces are barely tested. No measured case had a halogen, a precursor or a large ligand, or was on Mo or a silicide.", "That check is of clean faces. Among spectators only two values were checked, water's binding among O on Ru and CO's barrier to burning among O on Rh (with 0.44 of a layer, against the measured 0.5), and the mean absolute error was 0.18 eV (20% of the mean size) in rev-vdW-DF2, 0.33 (37%) in r²SCAN+rVV10, 0.18 (21%) in optB88-vdW and 0.27 (30%) in RPBE. These are too few for a pass.", "A lower arrangement may exist. A fragment that is no step's reactant has seldom had such a start.", "Of 161 random states and tops on covered faces, a search twice as long from another seed found one lower by over 0.1 eV for 29 (18%), by 1.12 eV at most, and only a higher one for 25. It found one for 1 of the 2 that had none.", "In 14 random cases with no spin in the narrower cells, VASP's r²SCAN+rVV10 gave the saddles' heights over their two ends within 0.008 eV of this program's on average (1.0% of their mean size), and 0.04 eV at worst."], "outcome": "The top is a saddle that was converged on DFT's forces, with a negative curvature along its mode. DFT relaxations from its two sides gave the structures before and after it. Those could stop at 0.05 eV/Å, so either may be a shelf and no true minimum.", "top_above_the_reactants_eV": {"covered": {"r²SCAN+rVV10": 0.38, "optB88-vdW": 0.48, "RPBE": 0.49}, "clean": {"rev-vdW-DF2": 0.3, "r²SCAN+rVV10": 0.32, "optB88-vdW": 0.39, "RPBE": 0.46}}, "top_above_the_free_molecule_eV": {"covered": {"r²SCAN+rVV10": -0.17, "optB88-vdW": -0.21, "RPBE": 0.76, "signs": "differ, but only by RPBE's"}, "clean": {"rev-vdW-DF2": -0.24, "r²SCAN+rVV10": -0.21, "optB88-vdW": -0.25, "RPBE": 0.74}}, "top_above_the_products_eV": {"covered": {"r²SCAN+rVV10": 1.8, "optB88-vdW": 1.61, "RPBE": 1.5}, "clean": {"rev-vdW-DF2": 1.46, "r²SCAN+rVV10": 1.65, "optB88-vdW": 1.53, "RPBE": 1.6}}, "reaction_energy_eV": {"covered": {"r²SCAN+rVV10": -1.43, "optB88-vdW": -1.12, "RPBE": -1.01, "signs": "agree"}, "clean": {"rev-vdW-DF2": -1.16, "r²SCAN+rVV10": -1.33, "optB88-vdW": -1.14, "RPBE": -1.14}}, "rise_of_the_top_from_the_clean_face_eV": {"r²SCAN+rVV10": 0.04, "optB88-vdW": 0.05, "RPBE": 0.02, "signs": "too near zero to tell"}, "rates": {"about": "By transition-state theory, at kT/h over the highest in free energy of the top and the two sides, with no tunnelling, diffusion or count of equivalent paths. Where two fragments meet, a constant is per site, and is to be multiplied by both coverages. The adsorbate's atoms vibrate harmonically on a rigid slab, with imaginary modes and those under 50 cm⁻¹ raised to that, which understates the entropy of what is loosely bound. They leave out the layer's own vibrations and the entropy of its arrangements.", "°C": [200, 300, 400], "forward": {"rev-vdW-DF2_zero_point_change_to_the_top_eV": -0.05, "rev-vdW-DF2_prefactor_over_the_top_at_300_°C_per_s": "6.8e+11", "log10_rate_constant_per_s": {"rev-vdW-DF2": [7.8, 8.5, 9.0], "r²SCAN+rVV10": [8.3, 8.9, 9.4], "optB88-vdW": [7.2, 8.0, 8.6], "RPBE": [7.2, 8.0, 8.5], "range": [1.1, 0.9, 0.9], "range_without_RPBE": [1.1, 0.9, 0.8]}}, "backward": {"rev-vdW-DF2_zero_point_change_to_the_top_eV": -0.07, "rev-vdW-DF2_prefactor_over_the_top_at_300_°C_per_s": "4.8e+12", "log10_rate_constant_per_s": {"rev-vdW-DF2": [-3.5, -0.7, 1.3], "r²SCAN+rVV10": [-5.9, -2.6, -0.3], "optB88-vdW": [-3.7, -0.8, 1.2], "RPBE": [-2.6, 0.1, 2.0], "range": [3.3, 2.7, 2.3], "range_without_RPBE": [2.4, 1.9, 1.6]}}, "from_the_gas": {"about": "Of an ideal gas that is trapped at every collision, and then either leaves or takes this step, on 15 sites a nm². It assumes a free way to where the path begins, which may be a ready hole in the layer, so the real chance may be orders of magnitude lower.", "collisions_per_site_and_s_at_10_Pa": [8400.0, 7600.0, 7000.0], "log10_chance_per_collision_if_the_way_in_is_free": {"rev-vdW-DF2": [-3.9, -4.0, -4.1], "r²SCAN+rVV10": [-3.3, -3.5, -3.6], "optB88-vdW": [-2.8, -3.1, -3.3], "RPBE": [-13.1, -11.6, -10.5], "range": [10.3, 8.5, 7.2], "range_without_RPBE": [1.1, 0.9, 0.8]}}}, "in_rev-vdW-DF2": {"apart": {"Si3H8*": "no bond to the slab", "H*": "H to 1 Si", "SiH3SiH2SiH2*": "Si to 1 Si"}, "along_the_path": {"before": {"eV_against_the_top_on_the_structures_mesh": -0.18, "parting_Si1–H4_Å": 1.5, "bonded": "it lies clear of the slab"}, "top": {"eV_against_the_top_on_the_structures_mesh": 0.0, "parting_Si1–H4_Å": 1.63, "bonded": "Si to 1 Si; H to 1 Si"}, "after": {"eV_against_the_top_on_the_structures_mesh": -1.08, "parting_Si1–H4_Å": 3.35, "bonded": "Si to 1 Si; H to 1 Si"}}, "at_the_top": {"bonds_to_the_slab_Å": {"Si1–Si(s)": [2.83], "H4–Si(s)": [1.88]}, "own_bonds_Å": {"Si1–H2": 1.5, "Si1–H3": 1.5, "Si1–H4": 1.63, "Si1–Si5": 2.38, "Si5–H6": 1.5, "Si5–H7": 1.5, "Si5–Si8": 2.34, "Si8–H9": 1.49, "Si8–H10": 1.49, "Si8–H11": 1.49}, "bader_charge_e": -0.03, "bader_charges_e": {"Si1": 1.75, "Si5": 1.26, "Si8": 1.94}, "work_function_eV": {"the_layer_alone": 4.81, "with_it": 4.78}, "wavenumbers_cm-1": "78i 43 46 61 87 124 151 168 270 330 349 435 456 470 595 620 663 716 740 786 850 891 892 920 929 1173 2055 2116 2117 2143 2147 2156 2168", "to_the_nearest_spectators_Å": ["H3–P(l) 2.81", "H7–F(l) 2.86", "Si1–F(l) 3.42"], "structure_Å": "Si1 0.00 0.00 2.63; H2 0.78 -1.22 3.01; H3 0.86 1.20 2.34; H4 -1.32 -0.14 1.70; Si5 -1.17 0.68 4.59; H6 -0.12 1.05 5.59; H7 -1.96 1.91 4.28; Si8 -2.59 -0.92 5.53; H9 -3.12 -0.43 6.84; H10 -1.85 -2.20 5.77; H11 -3.74 -1.20 4.63; Si(s) 0.85 -0.50 -0.02; Si(s) -1.89 -0.08 -0.10; P(l) 2.96 3.07 2.22; F(l) -3.70 2.32 2.04; F(l) -1.48 -3.07 2.91"}}, "notes": ["In RPBE the reactant lies above the free molecule at this structure, so barriers and rates from that state mean little there."], "doubts": ["Some of these results are doubtful; see the notes after them."], "notes_on_the_results": {"doubts": ["Si3H8*, with the layer, moves an atom of the slab by about 1.22 Å, so it doesn't simply lie on the face as that was cut.", "In rev-vdW-DF2 3 of 6 starts of Si3H8* didn't stay as they were. The lowest of those bonded to a spectator, or changed or pushed off one, 0.39 eV above the given state.", "H*, with the layer, moves an atom of the slab by about 0.87 Å, so it doesn't simply lie on the face as that was cut.", "In rev-vdW-DF2 1 of 3 starts of H* didn't stay as they were. The lowest of those moved an atom of the surface by 2.1 Å, 0.18 eV below the given state, which may be short-lived.", "SiH3SiH2SiH2*, with the layer, moves an atom of the slab by about 1.3 Å, so it doesn't simply lie on the face as that was cut.", "In rev-vdW-DF2 2 of 4 starts of SiH3SiH2SiH2* didn't stay as they were. The lowest of those bonded to a spectator, or changed or pushed off one, 0.32 eV above the given state.", "The top, with the layer, moves an atom of the slab by about 1.26 Å, so it doesn't simply lie on the face as that was cut."]}, "run_times": ["a search for a fragment's layers with the learned potential PET-MAD (112 atoms): 2,084 s on 16 vCPUs (AMD EPYC).", "anneals by molecular dynamics, and relaxations with a learned potential, and not DFT (104 atoms): 115 s on one shared H100.", "relaxations with a learned potential, and not DFT (104 atoms): 2 s on one shared H100.", "rev-vdW-DF2 relaxation of a slab in our DFT code, 5 runs (104 atoms): 123 to 426 s each on 16 vCPUs (AMD EPYC).", "rev-vdW-DF2 single point on a slab in our DFT code, with a search for lower electronic states, 6 runs (104 to 115 atoms): 39 to 1,154 s each on 16 vCPUs (AMD EPYC, Intel Xeon).", "a search for a fragment's poses with the learned potential PET-MAD (95 atoms): 628 s on 16 vCPUs (AMD EPYC).", "a search for a step's saddles with the learned potential PET-MAD, 2 runs (95 to 115 atoms): 1,623 to 2,638 s each on 16 vCPUs (AMD EPYC, Intel Xeon).", "a search for a fragment's poses among spectators with the learned potential PET-MAD (115 atoms): 769 s on 16 vCPUs (AMD EPYC).", "rev-vdW-DF2 search for a saddle and its ends in our DFT code, with the learned potential PET-MAD choosing the steps (115 atoms): 3,749 s on 16 vCPUs (Intel Xeon).", "r²SCAN+rVV10 single point on a slab in our DFT code, with a search for lower electronic states, 3 runs (104 to 115 atoms): 146 to 180 s each on 16 vCPUs (AMD EPYC).", "optB88-vdW single point on a slab in our DFT code, with a search for lower electronic states, 3 runs (104 to 115 atoms): 53 to 56 s each on 16 vCPUs (AMD EPYC, Intel Xeon).", "RPBE single point on a slab in our DFT code, with a search for lower electronic states, 3 runs (104 to 115 atoms): 42 to 144 s each on 16 vCPUs (AMD EPYC, Intel Xeon).", "rev-vdW-DF2 force constants of an adsorbate by finite differences in our DFT code, 2 runs (115 atoms): 511 to 599 s each on 16 vCPUs (AMD EPYC, Intel Xeon)."]}